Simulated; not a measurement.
{"formula": "PdGeS3", "space_group": "C2/m", "property": "point defect", "of": {"defect": "Al on Ge's site"}, "method": {"name": "HSE06 supercell at one k-point, with the atoms held where r²SCAN+rVV10 left them after a search in PBEsol, and corrected for its size", "program": "VASP 6.6.1, with our DFT code for the band gap and the permittivities, and pydefect 0.10.1 for the correction", "known_error": "Only two deep acceptors' levels were checked, which were 0.06 and 0.13 eV deeper than measured."}, "notes": ["Charges from +1 to −1 were calculated, in a supercell of 50 atoms whose images lie 9.9 Å apart. There, at one mean-value k-point, away from Γ, VASP relaxed eight defect structures with PBEsol, and then, with r²SCAN+rVV10, the best at each charge that the defect held. A relaxation stops, often at its first step in the second functional, once it is predicted to gain under 4 meV more in the first or 8 meV in the second, and that gain is counted. One that runs out of steps may have up to 50 meV left. The size correction (after Kumagai and Oba) uses a static permittivity of 5.9 to 11.2 by axis.", "This method has missed carriers that trap themselves on low-spin Co in its oxides, so it may miss one on Pd here, and a level near a band edge may in truth be deeper.", "Only the nearest neighbours are listed, so longer bonds may be left out.", "The remaining notes are on the crystal's structure and ground state.", "The gap in r²SCAN+rVV10 is typically 20 to 30% too narrow, by our tests."], "caution": "Some of these results are doubtful; see the notes after them.", "values": {"host_band_gap_eV": 2.23, "stable_charges": [0, -1], "transition_levels": [{"charges": "0/-1", "above_valence_band_eV": null, "below_conduction_band_eV": null}]}, "structure": {"cell": {"a": 14.185, "b": 3.462, "c": 9.102, "beta": 106.76}, "sites": [["Pd", "4i", 0.1137, 0, 0.4724], ["Ge", "4i", 0.4145, 0, 0.1917], ["S", "4i", 0.1289, 0, 0.9679], ["S", "4i", 0.3227, 0, 0.3543], ["S", "4i", 0.4221, 0, 0.7073]], "relaxed_in": "r²SCAN+rVV10", "starting_structure": "a calculated one from the Materials Project"}, "ground_state": {"method": "r²SCAN+rVV10", "program": "our DFT code", "energy_above_hull_meV_per_atom": 0, "magnetic_order": "none"}, "notes_on_the_results": {"notes": ["VASP then ran HSE06 on two of the defect's structures and on the perfect cell, with the atoms held. Those are the states that were stable in r²SCAN or might become so, and the hybrid hasn't tested any other charge. The valence-band top is the perfect cell's highest level, moved by r²SCAN's step from its k-point to the true top, and the gap of 2.2 eV is HSE06's by our DFT code.", "A carrier that is widely spread in r²SCAN isn't shown to be localised in the hybrid. In so small a cell its exchange with itself and the size correction then make its level too deep, so that isn't settled. In our tests such acceptors came out 0.15 to 0.35 eV deeper than measured.", "As the Fermi level rises through the gap, the defect's charge goes from 0 to −1. (0/−1) isn't settled, and came out 0.30 eV above the valence-band top and 1.93 eV below the conduction-band bottom. No positive state was found to be stable in the gap.", "Counting from the valence-band top, the study from r²SCAN+rVV10's energies, in the same gap, has (0/−1) at 0.14 eV.", "At a charge of −1, it has 4 S at 2.25 Å, where Ge had 4 S at 2.23 Å. At a charge of 0, with one unpaired electron and 53% of the atoms' spin on two S and three Pd, it has 4 S at 2.25 Å, where Ge had 4 S at 2.23 Å."]}, "run_times": {"this_property": ["Our DFT code, r²SCAN single point, 2 runs (10 atoms): 12 s (60 k-points) and 22 s (225 k-points) on 4 vCPUs (AMD EPYC).", "Our DFT code, r²SCAN single point with band energies (10 atoms, 60 k-points, bands at 104 k-points): 7 s on 16 vCPUs (AMD EPYC).", "Our DFT code, r²SCAN single point with band energies, 3 runs (10 atoms): from 9 s (96 k-points, bands at 4 k-points) to 12 s (60 k-points, bands at 52 k-points) on 4 vCPUs (AMD EPYC), summing to 33 s.", "Our DFT code, HSE06 single point with band energies (10 atoms, 81 k-points, bands at 5 k-points): 1.8 min on 16 vCPUs (AMD EPYC).", "Our DFT code, r²SCAN DFPT Γ-point phonons, permittivity and Born charges with their ground state (10 atoms, 81 k-points, 192-point k-mesh for the density and further k-points of its own for the field's response): 65 s on 16 vCPUs (AMD EPYC).", "pydefect, finite-size charge corrections, 13 runs: 2 to 4 s each on 4 vCPUs (AMD EPYC), summing to 35 s.", "Its runs, timed or not, include those on the perfect crystal, and the semilocal search for the defect's structures."]}}